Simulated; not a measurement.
{"material": "amorphous Si₃N₄", "defect": "electrons trapped by the film itself, singly and as a closed-shell pair", "method": "These results are calculated by density functional theory, in the hybrid HSE06 unless a key names another functional. The film is modelled by 6 periodic cells, with no surface, which were chosen from 32 for a low energy, a wide gap and few dangling bonds. First learned NEP potentials quenched them from the melt at about 20 K/ps and a chosen density, with springs against gas molecules, and the learned PET-MAD-S 1.6 annealed those. r²SCAN then aged each by keeping whichever of over 100 local disturbances lowered it, and r²SCAN+rVV10 relaxed it to zero stress. Plain r²SCAN then relaxed its atoms once more. Each site is one cell, with the deepest trap that was found in it at each charge. A pair can lie elsewhere than a single carrier, or switch several bonds, so U needn't be one trap's. Our plane-wave PAW DFT code relaxed each charge at fixed volume and spin, first in r²SCAN (500 eV) from distorted starts and from the neighbouring charges' structures, and then in HSE06 (450 eV) from the best of those, at Γ. Spin–orbit coupling and zero-point motion are left out. Charged cells have Kumagai and Oba's correction, and vertical levels that of Gake et al., both in our own code, with the film's dielectric constants from perturbation theory in r²SCAN, at Γ in one to three of its cells.", "known_error": "In our tests, mostly on vacancies, H and main-group guests in oxides and nitrides, a site's thermodynamic level in HSE06 moved by 0.05 eV in VASP at the same structures (root mean square), by 0.2 in a cell four times as large, and by 0.2 with 60% more starts, which moved a mean of six sites by 0.1. Most hardly moved, and a few by 1 eV or more. Those starts moved HSE06's vertical levels by 0.4 eV, and formation energies in both HSE06 and r²SCAN by 0.2, apart from two sites in Si₃N₄. Where we compared them, HSE06's gaps of such cells lay from about 1.5 eV under measured ones (SiO₂ and AlN) to about 1 over (Nb₂O₅), so whether a level near an edge is in a real film's gap isn't settled.", "check_against_measurements": "We found no measured level of an identified defect in an amorphous nitride. In HSE06, eleven vertical levels in amorphous oxides were 0.9 eV from measured absorption, photoemission and detrapping energies (root mean square), which misses our bar of 0.6, though an absorption also has the attraction that these leave out. The error in a change was 1.2 eV, against 2.1 for predicting none. HSE06's thermodynamic levels in two silicate glasses failed against redox potentials in melts: under 80% of pairs were in order, and changes were worse than predicting none. A melt compensates each charge and these cells don't, and the errors follow the defect's charge, by about 1 eV for each unit.", "definitions": "A level is the Fermi level at which two relaxed charges are equal in energy, whatever barrier lies between them. A vertical level keeps the atoms of its first charge, and has no attraction between electron and hole. Each method's edges are its own highest filled and lowest empty levels of the same cell with nothing added. They can be tail states, and they and the film's own traps can lie on the miscoordinated atoms that a fast quench leaves. U is the level at which a charge gains an electron less that at which it loses one. A carrier counts as spread if under about half of it lies in a sphere of 15 atoms' volume. So small a cell can't hold a shallow, hydrogen-like state. A state with no unpaired electron is spin-restricted. Each method has its own state of each charge, which is the lowest that it found, except that one with a spread carrier has to be 0.7 eV lower to count. Charges that weren't tried can be lower, as the film itself can trap further carriers. A bond is any contact within 0.45 Å of the covalent radii's sum that no third atom bridges at over 80°. An atom's spin or share is that in its Voronoi cell.", "charges_tried": ["0", "−1", "−2"], "site": "4 of 6", "the_host_cells_atoms_by_number_of_bonds_in_r2scan": {"N": {"2": 3, "3": 56, "4": 5}, "Si": {"4": 46, "5": 2}}, "structure_before_relaxing_made_from_the_r2scan_host": {"lattice_angstrom": [[10.895, -0.11, -0.23], [-0.111, 10.593, 0.037], [-0.231, 0.037, 10.568]], "positions_angstrom": {"N1": [8.18, 4.23, 0.93], "N2": [6.52, 0.1, 9.46], "N3": [7.82, 9.2, 4.79], "N4": [3.16, 2.53, 0.58], "N5": [0.16, 4.86, 8.09], "N6": [5.73, 0.32, 6.84], "N7": [5.23, 3.56, 2.25], "N8": [5.9, 0.13, 4.06], "N9": [1.57, 10.33, 7.78], "N10": [7.11, 6.58, 0.59], "N11": [5.29, 4.15, 7.15], "N12": [2.09, 9.65, 10.44], "N13": [7.27, 9.54, 2.02], "N14": [4.32, 7.58, 6.56], "N15": [3.23, 3.65, 5.17], "N16": [2.48, 4.24, 2.72], "N17": [7.47, 2.34, 8.16], "N18": [1.25, 0.19, 2.22], "N19": [9.86, 2.35, 6.88], "N20": [9.54, 6.27, 9.98], "N21": [8.59, 1.46, 0.4], "N22": [4.88, 6.47, 9.06], "N23": [1.02, 7.09, 6.51], "N24": [9.58, 3.28, 4.01], "N25": [4.81, 5.26, 4.49], "N26": [6.9, 1.74, 2.34], "N27": [1.92, 1.7, 6.45], "N28": [6.91, 8.38, 7.76], "N29": [8.71, 10.39, 7.96], "N30": [4.51, 9.2, 8.72], "N31": [4.66, 8.19, 0.63], "N32": [4.71, 6.1, 1.79], "N33": [8.92, 7.16, 2.11], "N34": [7.29, 5.13, 8.63], "N35": [2.18, 9.92, 4.8], "N36": [9.76, 3.53, 9.56], "N37": [10.87, 2.75, 1.55], "N38": [7.17, 5.26, 3.31], "N39": [8.37, 8.78, 10.25], "N40": [5.85, 2.62, 10.38], "N41": [7.79, 4.11, 5.99], "N42": [1.22, 1.8, 4.05], "N43": [1.27, 2.48, 8.97], "N44": [5.33, 8.03, 3.6], "N45": [9.33, 7.93, 6.5], "N46": [3.6, 4.05, 9.38], "N47": [-0.28, 8.82, 8.97], "N48": [2.66, 8.55, 2.48], "N49": [1.31, 4.8, 0.21], "N50": [10.42, 10.21, 5.78], "N51": [2.99, 6.85, 4.39], "N52": [9.47, 0.51, 3.03], "N53": [5.72, 2.46, 4.88], "N54": [2.82, 5.52, 7.28], "N55": [0.02, 5.5, 2.73], "N56": [2.38, 7.81, 8.79], "N57": [3.78, 1.49, 3.0], "N58": [8.13, 1.24, 5.53], "N59": [3.88, 1.31, 8.79], "N60": [9.49, 5.95, 4.81], "N61": [0.95, 4.51, 5.32], "N62": [0.29, 7.95, 4.06], "N63": [0.25, 8.2, 1.18], "N64": [6.75, 6.78, 5.57], "Si65": [7.53, 9.54, 8.91], "Si66": [2.08, 3.61, 10.06], "Si67": [6.29, 0.96, 5.51], "Si68": [5.5, 5.11, 2.94], "Si69": [5.27, 7.87, 7.98], "Si70": [10.62, 7.15, 2.35], "Si71": [8.03, 5.71, 1.96], "Si72": [4.94, 7.01, 5.02], "Si73": [5.34, 6.65, 0.23], "Si74": [1.35, 0.1, 6.06], "Si75": [7.65, 8.09, 6.18], "Si76": [7.79, 5.53, 4.99], "Si77": [4.2, 5.05, 8.19], "Si78": [5.13, 0.16, 8.33], "Si79": [10.46, 7.28, 5.35], "Si80": [6.63, 3.06, 1.33], "Si81": [-0.21, 3.17, 8.38], "Si82": [4.85, 3.74, 5.55], "Si83": [8.1, 0.59, 1.91], "Si84": [1.75, 2.88, 5.28], "Si85": [2.38, 0.58, 3.5], "Si86": [2.02, 8.28, 4.08], "Si87": [7.11, 1.65, 9.69], "Si88": [3.44, 8.7, 9.91], "Si89": [10.62, 5.05, 9.49], "Si90": [6.99, 3.97, 7.55], "Si91": [8.9, 2.9, 5.45], "Si92": [9.89, 9.35, 7.28], "Si93": [9.53, 2.9, 0.5], "Si94": [7.93, 5.56, 10.0], "Si95": [7.91, 8.21, 1.15], "Si96": [9.12, -0.08, 4.68], "Si97": [0.98, 4.37, 1.87], "Si98": [1.35, 9.15, 8.96], "Si99": [4.19, 7.75, 2.26], "Si100": [2.68, 7.22, 7.19], "Si101": [3.54, 2.98, 2.14], "Si102": [11.0, 1.32, 2.58], "Si103": [2.93, 5.1, 4.26], "Si104": [5.48, 1.63, 3.37], "Si105": [6.51, 9.3, 3.63], "Si106": [1.56, 9.36, 1.39], "Si107": [1.18, 5.39, 6.84], "Si108": [2.27, 1.35, 8.1], "Si109": [10.42, 4.69, 4.07], "Si110": [8.53, 1.32, 7.27], "Si111": [9.9, 7.98, 10.1], "Si112": [4.21, 2.55, 9.93]}}, "gap_in_hse06_ev": 4.14, "gap_in_r2scan_ev": 3.26, "levels": [{"charges": "0/−1", "above_valence_edge_in_hse06_ev": 2.74, "below_conduction_edge_in_hse06_ev": 1.39, "above_valence_edge_in_r2scan_ev": 2.08}, {"charges": "−1/−2", "above_valence_edge_in_hse06_ev": 2.56, "below_conduction_edge_in_hse06_ev": 1.58, "above_valence_edge_in_r2scan_ev": 2.02}, {"charges": "0/−2", "above_valence_edge_in_hse06_ev": 2.65, "below_conduction_edge_in_hse06_ev": 1.49, "above_valence_edge_in_r2scan_ev": 2.05}], "vertical_levels": [{"from_charge": "−1", "to_charge": "0", "above_valence_edge_in_hse06_ev": 1.06, "below_conduction_edge_in_hse06_ev": 3.08}, {"from_charge": "−1", "to_charge": "−2", "above_valence_edge_in_hse06_ev": 3.85, "below_conduction_edge_in_hse06_ev": 0.29}, {"from_charge": "−2", "to_charge": "−1", "above_valence_edge_in_hse06_ev": 1.34, "below_conduction_edge_in_hse06_ev": 2.79}], "u_by_charge_in_hse06_ev": {"−1": -0.18}, "states_in_hse06": [{"charge": "0", "unpaired_electrons": 0, "lowest_of_the_charges_tried_at_fermi_levels": "below 2.65 eV", "unpaired_electrons_tried_in_either_method": [0], "starts": {"HSE06": 1, "r²SCAN": 3}, "largest_force_ev_per_angstrom": 0.033}, {"charge": "−1", "unpaired_electrons": 1, "carriers": "bound", "correction_included_in_hse06_ev": 0.2, "atoms_with_most_spin": [{"atom": "Si80", "spin": 0.45, "bonds": "N at 1.70, N at 1.71, N at 1.76 Å"}, {"atom": "N1", "spin": 0.14, "bonds": "Si at 1.72, Si at 1.78, Si at 1.80 Å"}], "other_minima": [{"uncorrected_energy_over_this_in_hse06_ev": 0.41, "unpaired_electrons": 1}, {"uncorrected_energy_over_this_in_hse06_ev": 0.81, "unpaired_electrons": 1}, {"uncorrected_energy_over_this_in_hse06_ev": 1.37, "unpaired_electrons": 1}], "unpaired_electrons_tried_in_either_method": [1], "starts": {"HSE06": 6, "r²SCAN": 13}, "largest_force_ev_per_angstrom": 0.009, "relaxed_positions_of_atoms_that_moved_over_0.15_angstrom": {"N1": [8.58, 4.46, 0.83], "N7": [5.05, 3.41, 2.45], "N20": [9.6, 6.35, 9.82], "Si80": [6.43, 3.09, 1.4], "Si101": [3.42, 2.89, 2.19]}}, {"charge": "−2", "unpaired_electrons": 0, "carriers": "bound", "lowest_of_the_charges_tried_at_fermi_levels": "above 2.65 eV", "correction_included_in_hse06_ev": 0.79, "trapped_pairs": [{"what": "a pair of electrons", "mainly_on": [{"atom": "Si80", "share": 0.28, "bonds": "N at 1.73, N at 1.75, N at 1.80 Å"}, {"atom": "N1", "share": 0.12, "bonds": "Si at 1.72, Si at 1.75, Si at 1.79 Å"}]}], "unpaired_electrons_tried_in_either_method": [0], "starts": {"HSE06": 1, "r²SCAN": 22}, "largest_force_ev_per_angstrom": 0.03, "relaxed_positions_of_atoms_that_moved_over_0.15_angstrom": {"N1": [8.71, 4.51, 0.81], "N7": [4.98, 3.35, 2.51], "N20": [9.61, 6.37, 9.76], "N57": [3.68, 1.35, 3.03], "Si68": [5.64, 4.95, 2.82], "Si80": [6.4, 3.23, 1.41], "Si101": [3.39, 2.84, 2.2], "Si103": [3.07, 5.1, 4.13]}}]}